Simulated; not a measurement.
{"formula": "RbScPuCl6", "space_group": "P-31c", "property": "refractive index and optical absorption", "method": {"name": "r²SCAN+rVV10 by independent particles, moved to HSE06's gap, without excitons, local fields, phonons or spin–orbit coupling", "program": "dft", "known_error": "In our test on PbTe, whose gap spin–orbit coupling nearly closes, this method falsely made it a solar cell of 28% efficiency."}, "notes": ["Spin–orbit coupling, which is left out, splits a partly filled f shell, and may change the gap and this spectrum markedly.", "The onsets share the error of HSE06's gap. We have no test on such magnets, and in our tests on four magnetic dioxides of actinides HSE06 missed the measured gap by 0.3 eV on average.", "The remaining notes are on the crystal's structure and ground state.", "A partly filled 5f shell has several states in r²SCAN, and a calculation can end in one that is up to 0.1 eV per atom above the lowest, with another gap and another ranking of the magnetic orders.", "r²SCAN puts the filled 5f levels of plutonium too high and the empty ones too low, so the real gap may be much wider than r²SCAN's, as it was by 1.5 to 2 eV in our tests of three dioxides.", "The ground state's two gaps alone don't show whether spin–orbit coupling has inverted the bands.", "With spin–orbit coupling a gap in r²SCAN+rVV10 is usually too narrow, unless the bands are inverted, so it needn't be nearer the real one than the gap without.", "r²SCAN+rVV10 can choose the wrong magnetic order, or give one to a crystal that really has none."], "caution": "Some of these results are doubtful; see the notes after them.", "structure": {"cell": {"a": 6.993, "c": 13.551}, "sites": [["Rb", "2b", 0, 0, 0], ["Sc", "2c", "1/3", "2/3", 0.25], ["Pu", "2d", "2/3", "1/3", 0.25], ["Cl", "12i", 0.0311, 0.3849, 0.1412]], "relaxed_in": "r²SCAN+rVV10", "starting_structure": "a calculated one from the Alexandria database"}, "values": {"refractive_index_at_long_wavelengths": 2.14, "electronic_permittivity": 4.68, "refractive_index_at_589_nm": 0.69, "refractive_index_at_589_nm_by_polarisation": {"across c": 0.16, "along c": 1.75}, "birefringence_at_long_wavelengths": 0.637, "birefringence_at_589_nm": 1.585, "abbe_number": null, "onset_of_direct_absorption_at_1_per_μm_eV": 1.1, "onset_above_band_gap_eV": 0.02, "onset_of_direct_absorption_at_10_per_μm_eV": 1.13, "direct_absorption_at_589_nm_per_μm": 8.5, "efficiency_of_an_ideal_solar_cell_0.5_μm_thick_by_direct_absorption_percent": 24.4}, "ground_state": {"method": "r²SCAN+rVV10", "program": "dft", "energy_above_hull_meV_per_atom": 57, "magnetic_order": "ferromagnetic", "kind_of_order_is_decided_in_this_method": false}, "notes_on_the_results": {"notes": ["Spin–orbit coupling takes much of r²SCAN+rVV10's gap, so this spectrum, which lacks it, may be far from the real one.", "Every transition is moved up by 0.80 eV, which makes the least direct gap 1.10 eV, as in HSE06. The band gap in HSE06 is 1.07 eV, and without phonons nothing is absorbed between the two.", "The transition across r²SCAN+rVV10's least direct gap, at Γ, is weak: its Kane energy 2|p|²/m is 0.08 eV, as a mean over polarisations (0.13 across c and 0.00 along c). That is summed over the 4 transitions within about 0.03 eV of the lowest. No transition at that point up to 3.0 eV higher has a mean Kane energy of 1 eV. But absorption is strong just above that gap, so the transition across the least direct gap doesn't describe the edge.", "Some polarisation reaches 1 per μm at 1.10 eV, and at 1.26 eV all of them do, a spread of 0.16 eV. By axis, it is first reached at 1.10 eV across c and 1.26 eV along c.", "Up to 8 eV, the mean ε₂, smoothed by 0.1 eV, has 6 peaks, of which the lowest in energy and the most prominent are 8.7 at 1.2 eV, 2.2 at 1.9 eV, 2.7 at 6.4 eV and 2.7 at 7.6 eV.", "Light of 589 nm lies above the direct gap, so the index there is the real part of a complex one, which we haven't tested and which can change fast with the wavelength. The mean index rises by 0.0907 from 656 to 486 nm, for an Abbe number of -3.4, which doesn't count, since the crystal absorbs at or near those wavelengths.", "The mean indices, the absorption, its onsets and the efficiency are from n and k averaged over the three principal polarisations, whose permittivities are the eigenvalues of the complex tensor. The electronic permittivity is the mean of those eigenvalues in the static limit, and so needn't be the mean index squared. At 589 nm the three polarisations have indices of 0.16, 0.16 and 1.75, and coefficients 4πk/λ of 13, 13 and 0.04 per μm. Where the polarisations differ much, a real film or powder can be far from their mean, depending on its grains' size and orientation. For the first and second polarisations, ε₁ is negative, and a flat face would reflect 62% of the light, so the coefficient says how fast light dies away inside the crystal, and not how much of a beam is absorbed. Strong transitions at lower photon energies push at least one polarisation's ε₁ near or below zero there. Local fields and those transitions' lifetimes would move and weaken that resonance, so the values at this wavelength are only rough.", "Sunlight (AM1.5G) offers 44.7 mA/cm² above the band gap of 1.07 eV, of which a film 500 nm thick on a mirror, with no reflection at its front, absorbs 34.1. With only the radiative loss of a perfect absorber with that gap, a film's efficiency would be 24.4%. That is as uncertain as the absorption near the edge.", "At photon energies where a polarisation has a negative ε₁ and an ε₂ under 0.05, it reflects light and hardly absorbs it, so its k counts as zero in the absorption, the onsets and the efficiency.", "The shift exceeds the gap that it corrects, so the strength of the absorption near the edge is uncertain. Where that absorption is strong, the index is uncertain too, even at long wavelengths. In a magnet one shift for all transitions is crude, and those within an ion's own shell, which colour many such crystals, are missing. With Pu, spin–orbit coupling could lower the edge by anything from almost nothing to about 1.2 eV, and no value from this spectrum is corrected for that. If p, d or f levels of Pu form a band edge, spin–orbit coupling mixes them, which can brighten a weak or forbidden transition, though not one that parity forbids, and can shrink the spread between polarisations. r²SCAN+rVV10 misplaces the f levels of Pu, so the transitions from or to them are unreliable.", "The remaining notes are on the crystal's structure and ground state.", "The ground state's moments on plutonium are the spins alone, without the orbital moments that spin–orbit coupling brings. The real moments on plutonium, and their order, may be quite different, or they may vanish.", "The magnetic order is undecided, since the lowest states are too close to rank with confidence."]}, "run_times": {"this_property": ["HSE06 single point with band energies (18 atoms, 18 k-points, bands at 2 k-points, spin-polarised): 3.6 min on 16 vCPUs (Intel Xeon).", "HSE06 single point with band energies (18 atoms, 18 k-points, bands at 2 k-points, spin-polarised): 2.3 min on 32 vCPUs (Intel Xeon).", "PBEsol+U single point, 2 runs (18 atoms, 12 k-points, spin-polarised): 16 to 20 s each on 4 vCPUs (Intel Xeon).", "PBEsol+U search for the lowest filling of the orbitals (18 atoms, 12 k-points, spin-polarised, light settings): 68 s on 4 vCPUs (Intel Xeon).", "r²SCAN+rVV10 single point with independent-particle optics, 2 runs (18 atoms, 75 k-points, spin-polarised): 50 s (1 k-point for the optics, 58 empty bands) and 14 min (134 empty bands, k·p interpolation between the k-points) on 16 vCPUs (Intel Xeon).", "Together these used 6.3 vCPU-hours."]}}